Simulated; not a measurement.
{"formula": "CsNdCdTe3", "space_group": "Cmcm", "property": "phonon spectrum", "method": {"name": "harmonic phonons by finite displacements in r²SCAN+rVV10", "program": "Our DFT code for the forces and phonopy 4.13 for the interpolation, with our own scripts for the force constants and sums", "known_error": "In our tests of r²SCAN on insulators without moments, the highest optical frequency at Γ, without any longitudinal shift, was typically 1.3% from the measured one (91 crystals) and the entropy at 298 K 1.2% (62), with nine in ten within about 6 and 4%, but one soft polar mode was 30% too low."}, "notes": ["The force constants are from frozen waves at 6 distinct wavevectors, on a superlattice that is at least 9 Å across.", "The LO–TO splitting is from Born charges and ε∞ found by perturbation theory in our DFT code with r²SCAN.", "The optical frequencies at Γ are without the shift of the longitudinal modes.", "On a superlattice under 10 Å across the displacements may be off by 5% or more, since it has few of the long waves on which they rest.", "The sums over the modes are given whether or not the crystal survives to each temperature, and leave out anharmonicity and thermal expansion.", "The sums also lack the part of the 4f electrons that are held in the core.", "An instability between the calculated wavevectors could be missed, as could a weak one to a uniform strain.", "The Debye temperature is that of a Debye spectrum with the same mean frequency, and can lie far from the usual one, which rests on the sound waves.", "The dispersion's lines are in the reciprocal axes of the conventional cell, and run from Γ up to the wave that doubles the primitive cell. A point with * is interpolated, which is least sure for the lowest branches, and can make a real mode imaginary. At ζ = 0 the longitudinal modes have their shift for that direction. On a superlattice under 10 Å across, a low mode with * can be off by half or more, as one was in our test of HfVGe.", "Wavevectors q are in the reciprocal axes of the conventional cell. After ≡ comes the shortest equivalent one.", "Our tests of these vibrations against measurement had no crystal with a partly filled 4f shell in the core.", "The values leave out spin–orbit coupling.", "The remaining notes are on the crystal's structure and ground state.", "Nd is calculated as trivalent, with its 4f electrons held in the core, so their moment and levels are left out. Its PAW file is pslibrary's, regenerated with an added f projector that was set by agreement with VASP.", "The gap in r²SCAN+rVV10 is typically 20 to 30% too narrow, by our tests.", "With spin–orbit coupling a gap in r²SCAN+rVV10 is usually too narrow, so it needn't be nearer the real one than the gap without.", "The ground state's values with spin–orbit coupling are our DFT code's without it, plus the changes that VASP finds in r²SCAN, since our DFT code can't add it with our PAW files that hold 4f electrons in the core."], "caution": "The crystal's structure or ground state is in some doubt; see the notes after the results.", "structure": {"cell": {"a": 4.584, "b": 16.707, "c": 12.011}, "sites": [["Cs", "4c", 0, 0.2526, 0.25], ["Nd", "4a", 0, 0, 0], ["Cd", "4c", 0, 0.5399, 0.25], ["Te", "4c", 0, 0.9349, 0.25], ["Te", "8f", 0, 0.372, 0.5514]], "relaxed_in": "r²SCAN+rVV10", "starting_structure": "a measured one from the Crystallography Open Database"}, "values": {"has_imaginary_modes": false, "highest_frequency_cm-1": 168, "optical_frequencies_at_gamma_cm-1": [25, 38, 39, 39, 45, 52, 54, 55, 55, 56, 57, 64, 65, 67, 87, 89, 95, 98, 98, 100, 106, 112, 118, 121, 121, 122, 125, 126, 136, 139, 160, 161, 164], "highest_longitudinal_frequency_at_gamma_cm-1": 168, "frequencies_at_zone_boundary_cm-1": {"q = (1, 0, 0) ≡ (0, 1, 0)": [15, 22, 23, 31, 37, 39, 42, 42, 43, 45, 52, 55, 58, 59, 66, 67, 67, 87, 89, 98, 98, 98, 100, 106, 112, 118, 121, 122, 123, 124, 127, 136, 139, 156, 167, 168], "q = (0, 0, 1/2)": [15, 15, 23, 23, 35, 35, 49, 49, 49, 49, 56, 56, 56, 56, 64, 64, 76, 76, 88, 88, 98, 98, 103, 103, 119, 119, 121, 121, 125, 125, 143, 143, 149, 149, 167, 167], "q = (1, 0, 1/2) ≡ (0, 1, 1/2)": [22, 22, 31, 31, 37, 37, 44, 44, 49, 49, 51, 51, 56, 56, 63, 63, 79, 79, 88, 88, 98, 98, 103, 103, 120, 120, 122, 122, 125, 125, 135, 135, 149, 149, 168, 168], "q = (1/2, 1/2, 0)": [35, 35, 39, 42, 44, 44, 48, 54, 54, 55, 57, 59, 61, 70, 72, 78, 80, 88, 90, 94, 98, 107, 109, 111, 115, 118, 120, 122, 123, 126, 128, 134, 144, 148, 155, 166], "q = (1/2, 1/2, 1/2)": [37, 37, 39, 39, 48, 48, 50, 50, 55, 55, 59, 59, 68, 68, 74, 74, 80, 80, 90, 90, 102, 102, 108, 108, 118, 118, 122, 122, 123, 123, 139, 139, 139, 139, 162, 162]}, "dispersion_cm-1": {"(ζ, 0, 0)": {"ζ = 0": [0, 0, 0, 25, 38, 39, 39, 45, 52, 54, 55, 55, 57, 57, 64, 65, 67, 87, 89, 95, 98, 100, 106, 112, 117, 118, 121, 121, 125, 126, 136, 139, 150, 160, 161, 164], "ζ = 1/2*": [36, 38, 38, 40, 43, 45, 47, 51, 55, 57, 57, 59, 61, 70, 72, 78, 80, 88, 90, 94, 98, 107, 109, 111, 115, 118, 120, 122, 123, 125, 128, 134, 144, 148, 155, 165], "ζ = 1": [15, 22, 23, 31, 37, 39, 42, 42, 43, 45, 52, 55, 58, 59, 66, 67, 67, 87, 89, 98, 98, 98, 100, 106, 112, 118, 121, 122, 123, 124, 127, 136, 139, 156, 167, 168]}, "(0, ζ, 0)": {"ζ = 0": [0, 0, 0, 25, 38, 39, 39, 45, 52, 54, 55, 55, 57, 57, 64, 65, 76, 87, 89, 95, 98, 98, 100, 106, 112, 118, 121, 121, 122, 125, 126, 139, 140, 160, 164, 168], "ζ = 1/2*": [10, 15, 20, 24, 39, 39, 40, 41, 49, 50, 54, 54, 58, 58, 65, 66, 72, 87, 89, 97, 98, 98, 100, 106, 112, 118, 121, 122, 122, 124, 126, 138, 139, 158, 166, 168], "ζ = 1": [15, 22, 23, 31, 37, 39, 42, 42, 43, 45, 52, 55, 58, 59, 66, 67, 67, 87, 89, 98, 98, 98, 100, 106, 112, 118, 121, 122, 123, 124, 127, 136, 139, 156, 167, 168]}, "(0, 0, ζ)": {"ζ = 0": [0, 0, 0, 25, 38, 39, 39, 45, 52, 54, 55, 56, 57, 57, 64, 67, 68, 87, 89, 95, 98, 98, 100, 106, 118, 121, 121, 122, 124, 125, 136, 139, 150, 160, 161, 168], "ζ = 1/4*": [7, 12, 19, 24, 32, 42, 42, 45, 51, 54, 56, 56, 57, 57, 63, 67, 70, 88, 88, 89, 98, 98, 101, 105, 118, 120, 121, 122, 125, 125, 139, 141, 149, 155, 164, 168], "ζ = 1/2": [15, 15, 23, 23, 35, 35, 49, 49, 49, 49, 56, 56, 56, 56, 64, 64, 76, 76, 88, 88, 98, 98, 103, 103, 119, 119, 121, 121, 125, 125, 143, 143, 149, 149, 167, 167]}}, "density_of_states": {"bin_width_cm-1": 10, "percent_of_modes": [0, 1, 3, 8, 10, 12, 8, 6, 5, 7, 6, 7, 11, 5, 5, 2, 5]}, "mean_frequency_cm-1": 88, "mean_frequency_by_element_cm-1": {"Cs": 52, "Nd": 93, "Cd": 96, "Te": 95}, "debye_temperature_of_the_mean_frequency_K": 168, "widest_gap_cm-1": 0, "zero_point_energy_meV_per_atom": 16.3, "vibrational_free_energy_meV_per_atom": {"50 K": 14, "100 K": 5, "200 K": -29, "298 K": -75, "600 K": -260, "1000 K": -566}, "vibrational_entropy_J_per_K_mol_atoms": {"50 K": 11.1, "100 K": 24.0, "200 K": 39.9, "298 K": 49.6, "600 K": 66.9, "1000 K": 79.6}, "isochoric_heat_capacity_J_per_K_mol_atoms": {"50 K": 15.2, "100 K": 21.5, "200 K": 24.0, "298 K": 24.5, "600 K": 24.8, "1000 K": 24.9}, "isochoric_specific_heat_at_298_K_J_per_g_K": 0.19, "mean_on_site_force_constant_N_per_m": {"Cs": 24, "Nd": 86, "Cd": 77, "Te": 78}, "rms_displacement_along_one_axis_at_298_K_Å": {"Cs": 0.166, "Nd": 0.12, "Cd": 0.137, "Te": 0.122}, "rms_displacement_along_one_axis_at_0_K_Å": {"Cs": 0.052, "Nd": 0.04, "Cd": 0.046, "Te": 0.042}, "rms_displacement_by_axis_at_298_K_Å": {"Cs": {"a": 0.148, "b": 0.147, "c": 0.197}, "Nd": {"a": 0.104, "b": 0.143, "c": 0.109}, "Cd": {"a": 0.13, "b": 0.156, "c": 0.122}, "Te": {"a": 0.116, "b": 0.13, "c": 0.121}}}, "ground_state": {"method": "r²SCAN+rVV10", "program": "our DFT code", "energy_above_hull_meV_per_atom": 0, "magnetic_order_without_4f_moments": "none"}, "notes_on_the_results": {"notes": ["The zone's boundary is listed only where a wave doubles the cell. The softest mode there has 53% of its kinetic energy on Te, 26% on Nd and 15% on Cd, and moves the atoms mostly along c.", "The spectrum has no gap wider than 6 cm⁻¹.", "The remaining notes are on the crystal's structure and ground state.", "The ground state's band edges weren't searched for again with spin–orbit coupling, so its gap with that may be too wide."]}, "run_times": {"this_property": ["Our DFT code, r²SCAN+rVV10 single point, 56 runs: from 14 s (12 atoms, 64 k-points) to 50 s (24 atoms, 32 k-points) on 16 vCPUs (AMD EPYC), summing to 32 min.", "Our DFT code, r²SCAN DFPT permittivity and Born charges with their ground state (12 atoms, 48 k-points, 256-point k-mesh for the field's response in a reduced basis): 8.8 min on 16 vCPUs (Intel Xeon).", "phonopy, phonon spectrum and thermal properties from given force constants (12 atoms): 4 s on 4 vCPUs (Intel Xeon).", "phonopy, phonon density of states from given force constants (12 atoms): 2 s on 4 vCPUs (Intel Xeon).", "phonopy, phonon dispersion from given force constants (12 atoms): 2 s on 4 vCPUs (Intel Xeon).", "Together these used 11 vCPU-hours."]}}